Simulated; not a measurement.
{"formula": "GaPSeS3", "space_group": "P1", "property": "Pockels effect", "method": {"name": "r²SCAN perturbation theory for χ⁽²⁾, the Raman tensors, the Born charges and the vibrations at Γ, in a clamped cell at 0 K and at low optical frequency", "program": "The DFT code, with our own scripts for combining those by Veithen, Gonze and Ghosez's formula", "known_error": "In our tests on ten bulk crystals with gaps over 1.5 eV in r²SCAN, a main entry was typically 16% from the measured one and 0.6 to 1.3 times it, but three or four times off against films of AlN and GaN, and other entries were rougher."}, "notes": ["r is in Voigt's notation, with x along a, y along b and z normal to both. Symmetry gives the entries that aren't listed, and all change sign in the inverted crystal.", "Each largest value is over all polarisations of the light and directions of the field. The field's sense, which isn't given, is the one that makes r positive, and its parts' signs follow that.", "A field E changes the refractive index n by −n³rE/2.", "The electrons' and the ions' parts are given for the six largest entries only.", "The remaining notes are on the crystal's structure and ground state.", "The gap in r²SCAN is typically 20 to 30% too narrow, by our tests."], "values": {"largest_r_pm_per_V": 5.89, "largest_n3r_pm_per_V": 78.7, "largest_n3r_over_the_permittivity_along_the_field_pm_per_V": 9.57, "of_the_largest_r": {"light_polarised": "at θ = 53° from z and φ = 31° from x", "field": "at θ = 57° from z and φ = 37° from x", "electrons_part_pm_per_V": 4.65, "ions_part_pm_per_V": 1.24, "clamped_permittivity_along_the_field": 8.36, "vibrations_that_give_most": [{"frequency_cm-1": 77, "part_pm_per_V": 0.54, "kinetic_energy": "55% on Se, 30% on S and 14% on Ga"}, {"frequency_cm-1": 159, "part_pm_per_V": 0.48, "kinetic_energy": "76% on S and 22% on Ga"}, {"frequency_cm-1": 100, "part_pm_per_V": 0.45, "kinetic_energy": "81% on S"}]}, "of_the_largest_n3r_over_the_permittivity": {"light_polarised": "at θ = 49° from z and φ = 32° from x", "field": "at θ = 68° from z and φ = 36° from x", "refractive_index": 2.376, "r_pm_per_V": 5.79, "electrons_part_pm_per_V": 4.51, "ions_part_pm_per_V": 1.28, "clamped_permittivity_along_the_field": 8.1, "vibrations_that_give_most": [{"frequency_cm-1": 77, "part_pm_per_V": 0.68, "kinetic_energy": "55% on Se, 30% on S and 14% on Ga"}, {"frequency_cm-1": 100, "part_pm_per_V": 0.5, "kinetic_energy": "81% on S"}]}, "r_pm_per_V": {"r52": 4.14, "r41": 3.99, "r63": 3.7, "r23": -1.81, "r51": 1.62, "r13": 1.6, "r42": -1.55, "r11": 1.03, "r32": 0.71, "r22": 0.67, "r43": 0.65, "r53": 0.44, "r21": -0.44, "r61": 0.28, "r31": 0.23, "r62": -0.16, "r12": 0.09, "r33": -0.06}, "electrons_parts_pm_per_V": {"r52": 3.03, "r41": 3.04, "r63": 3.15, "r23": -1.67, "r51": 1.47, "r13": 1.52}, "ions_parts_pm_per_V": {"r52": 1.11, "r41": 0.95, "r63": 0.54, "r23": -0.13, "r51": 0.15, "r13": 0.07}, "refractive_indices_for_light_polarised": {"at θ = 65° from z and φ = −105° from x": 2.308, "at θ = 78° from z and φ = 159° from x": 2.317, "at θ = 28° from z and φ = 45° from x": 2.387}}, "structure": {"cell": {"a": 5.611, "b": 5.718, "c": 5.937, "alpha": 117.49, "beta": 118.06, "gamma": 90.1}, "sites": [["Ga", "1a", 0, 0, 0], ["P", "1a", 0.2567, 0.7616, 0.5057], ["Se", "1a", 0.8854, 0.4092, 0.2509], ["S", "1a", 0.1543, 0.0935, 0.7446], ["S", "1a", 0.3552, 0.8577, 0.2605], ["S", "1a", 0.5937, 0.6569, 0.7444]], "relaxed_in": "r²SCAN", "starting_structure": "a calculated one from the Open Quantum Materials Database"}, "ground_state": {"method": "r²SCAN", "program": "dft", "energy_above_hull_meV_per_atom": 3, "magnetic_order": "none"}, "notes_on_the_results": {"notes": ["The electrons' response keeps r²SCAN's own gap, which is about 2.5 eV on its k-mesh, though a mesh can miss the band edges. The cell is clamped, as above its acoustic resonances, so the part that a piezoelectric strain adds is left out.", "The product n³r is largest for about the same light and field as r."]}, "run_times": {"this_property": ["r²SCAN DFPT Raman tensors and χ⁽²⁾ with their ground state (6 atoms, 4×4×4 k-mesh, further k-points of its own for the field's response): 2.0 min on 16 vCPUs (AMD EPYC).", "r²SCAN DFPT Γ-point phonons, permittivity and Born charges with their ground state (6 atoms, 120 k-points, further k-points of its own for the field's response): 30 s on 16 vCPUs (AMD EPYC).", "Together these used 39 vCPU-minutes."]}}